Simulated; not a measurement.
{"material": "amorphous SiO₂/largely crystalline HfO₂ with an oxide layer of 75% Yb and 25% Ta", "family": "dipole layers between amorphous silica and largely crystalline hafnia", "design": {"dopant": "Yb", "codopant": "Ta", "share": 25}, "added_cations_1e14_per_cm2": {"Ta": 1.81, "Yb": 5.44}, "method": "Learned potentials made this structure. NEP89 quenched the two films, and PET-MAD relaxed them, and then, with every mass set to 25 u, melted the middle of the stack at 5000 K, held it at 3200 K for 4.5 ps, cooled it to 1400 K in 9 ps and then to 100 K, and relaxed it. r²SCAN in VASP at 420 eV (PAW, Γ point, dipole correction) then relaxed it for up to 12 steps, towards 0.12 eV/Å. Atoms tagged 0 stayed where the potentials put them, and those tagged 2 moved as one body. A threshold shift is the vacuum step of a blank, which is the same stack with a layer of HfO₂, less this stack's. The learned potential is poor for open 4f shells, so it melted Lu in place of Yb, and only the DFT relaxation tells the two apart. There Yb is trivalent, with its 4f electrons held in the core, so their levels are left out of the gap. Our DFT code has no PAW file of Eu, Gd or Yb with 4f in the core, so VASP calculated these cells. The undoped ones are our DFT code's.", "check_against_measurements": "This method missed its check: for six elements, differences between mean shifts were 0.32 V off, where 0.25 was allowed and predicting no change gives 0.44. That supports a large change's direction, and not its size. The other quantities are unchecked. No measured shift was compared for Yb.", "limits": "There is no silicon channel, gate metal or fixed charge, and the layer was put at the interface by hand. The potentials have no explicit long-range electrostatics. PET-MAD's energies favour large dipoles more than r²SCAN's do, so it probably exaggerates differences between layers. The slab's free faces can set its gap. The melt's height is fixed by an assumed volume for each oxide, which the added thickness mostly repeats.", "note": "This is one small glass. Its step scatters from glass to glass by 0.6 to 1.2 V, depending on the layer, so only the mean of many is a prediction. A state's shares are of its weight inside VASP's PAW spheres, and another division would give other shares.", "zero_of_the_shifts": "The blank only adds HfO₂ to HfO₂, which should shift nothing, yet its vacuum step lies 0.26 ± 0.05 V from that of the stack with no layer, for an unknown cause. So the zero of these shifts is unsure by about that much, and those from the blank were mostly more negative than the measured ones.", "threshold_shift_of_all_cells_V": {"mean": 0.003, "standard_error": 0.075, "cells": 128, "mean_from_the_stack_with_no_layer": 0.268}, "r2SCAN": {"vacuum_step_hafnia_less_silica_eV": -1.608, "slab_gap_eV": 3.795, "highest_filled_state_shares": {"Si": 0.0, "O": 0.93, "Hf": 0.0, "Yb": 0.06, "Ta": 0.01}, "lowest_empty_state_shares": {"Si": 0.01, "O": 0.12, "Hf": 0.17, "Yb": 0.02, "Ta": 0.68}, "threshold_shift_V": 0.068, "largest_force_left_eV_per_angstrom": 0.26, "dopants": {"Ta": {"effective_coordination_number": 5.11, "oxygen_bond_angstrom": 1.96, "share_of_its_oxygens_on_Si": 0.2, "share_of_its_oxygens_on_Hf": 0.5}, "Yb": {"effective_coordination_number": 5.01, "oxygen_bond_angstrom": 2.199, "share_of_its_oxygens_on_Si": 0.37, "share_of_its_oxygens_on_Hf": 0.74}}, "Si_O_Si_bridges": 42, "oxygens_on_one_Si": 12, "O_O_bonds": 0}, "structure_from_the_learned_potentials": {"cell_angstrom": [10.5, 10.5, 30.0], "elements": "Si O Si O O O O Si Si Si O Si Si O O O O O Si O O O Si Si O O Si O O Si Si O Si O O O O O Si O O Si O O O O O Si Si O O O O Si Si O O O O O O Si Si O O O O Si O Si O O O Hf Hf O Hf Hf O Hf Hf O O O O O O O O O Hf Hf Hf O O O O O O O Hf Hf Hf Hf O O O O Hf O O O Hf O O Hf O O O O O Hf O O O O O Hf O O O O Hf O Hf Hf Hf Hf O O O O O Hf Yb O Ta O O O Yb O Yb O Yb Yb O Ta O O O O O O Yb O", "tags": "1111100100001101100111010101011000010011100001010010110000011100101110112221112112112111112221111212111212121111121222121121221211121111121112211111111111111111111111", "positions_angstrom": [[6.423, 6.671, 10.015], [1.712, 8.829, 12.82], [1.219, 3.647, 10.904], [4.892, 6.901, 13.239], [7.347, 0.287, 10.354], [4.228, 0.771, 6.323], [3.615, 0.023, 8.678], [10.049, 5.914, 10.355], [8.544, 1.323, 6.439], [1.654, 8.799, 6.943], [7.317, 7.693, 6.42], [6.32, 3.353, 6.475], [8.195, 7.809, 11.975], [6.986, 3.005, 10.382], [10.498, 6.438, 8.864], [7.079, 7.919, 10.783], [8.902, 4.805, 10.072], [3.289, 8.769, 6.774], [4.272, 9.977, 7.293], [5.766, 9.79, 12.483], [0.059, 2.55, 11.167], [10.186, 9.494, 14.693], [1.027, 1.058, 6.154], [5.646, 2.96, 9.476], [3.034, 5.487, 8.34], [4.535, 1.993, 10.214], [7.544, 6.204, 7.063], [9.494, 7.094, 11.328], [8.376, 9.32, 8.303], [6.274, 6.556, 14.052], [7.754, 4.25, 11.077], [3.107, 3.1, 7.449], [0.102, 6.146, 7.284], [7.594, 2.522, 5.89], [7.888, 10.376, 6.023], [8.32, 3.944, 12.513], [9.104, 5.886, 6.756], [1.35, 9.315, 8.485], [3.809, 2.042, 11.678], [9.864, 0.172, 10.139], [0.692, 5.139, 11.233], [2.081, 4.222, 7.984], [1.308, 1.248, 7.76], [0.946, 4.78, 6.977], [2.177, 1.953, 5.376], [2.534, 3.11, 11.765], [8.712, 1.345, 8.083], [7.192, 10.388, 11.95], [7.343, 9.203, 7.023], [6.665, 4.953, 6.482], [3.639, 0.688, 12.57], [1.139, 9.95, 5.896], [7.2, 1.164, 13.038], [3.953, 5.631, 9.666], [8.544, 0.18, 9.207], [5.803, 9.532, 7.415], [6.145, 2.661, 7.954], [0.892, 7.412, 6.635], [7.179, 6.339, 8.642], [6.616, 5.468, 11.132], [1.484, 3.597, 9.327], [0.351, 0.959, 11.144], [2.012, 0.276, 8.871], [4.918, 3.121, 5.638], [3.324, 5.545, 11.118], [10.025, 1.533, 5.794], [1.811, 0.752, 10.398], [0.89, 9.885, 13.708], [4.991, 4.409, 9.414], [3.613, 2.255, 6.149], [4.882, 6.978, 9.644], [8.414, 9.371, 12.326], [2.113, 9.647, 22.775], [9.119, 7.976, 23.905], [0.38, 5.539, 22.297], [9.129, 4.28, 18.678], [9.124, 2.634, 21.72], [8.671, 2.665, 17.467], [9.128, 4.55, 22.802], [5.152, 4.031, 16.098], [5.696, 7.924, 20.078], [7.37, 6.731, 24.033], [7.393, 9.498, 16.398], [5.712, 9.728, 18.722], [5.617, 1.584, 23.479], [4.058, 3.109, 17.56], [5.991, 4.46, 19.304], [1.982, 4.084, 19.169], [7.62, 7.049, 13.3], [3.775, 1.079, 21.474], [3.86, 0.248, 23.312], [7.361, 0.248, 23.324], [5.616, 7.984, 23.899], [2.089, 1.422, 19.576], [3.888, 3.64, 21.097], [0.561, 8.963, 20.213], [7.425, 6.38, 20.372], [3.872, 9.17, 24.615], [4.401, 5.602, 17.342], [9.12, 1.58, 23.495], [9.161, 7.924, 20.08], [4.0, 0.4, 19.403], [0.178, 0.435, 19.444], [3.88, 5.543, 22.295], [3.89, 6.297, 20.289], [2.119, 1.584, 23.477], [7.4, 3.599, 21.346], [2.108, 7.077, 22.098], [7.447, 5.518, 18.457], [10.497, 1.569, 17.672], [7.349, 8.94, 20.545], [7.441, 1.26, 17.771], [2.096, 2.574, 21.615], [5.63, 4.556, 22.792], [9.072, 1.716, 19.802], [0.359, 0.246, 23.322], [5.61, 7.076, 22.093], [3.869, 6.729, 24.036], [5.566, 1.59, 19.801], [0.365, 9.166, 24.624], [1.823, 6.837, 18.294], [7.342, 0.373, 19.544], [7.359, 9.169, 24.624], [3.253, 0.575, 17.465], [2.129, 4.554, 22.794], [0.37, 6.725, 24.042], [7.341, 1.088, 21.521], [7.385, 5.54, 22.295], [0.361, 3.592, 21.289], [3.906, 8.518, 17.301], [6.075, 7.236, 15.52], [5.618, 9.649, 22.763], [5.275, 0.871, 13.84], [0.4, 6.308, 20.409], [4.057, 4.578, 19.05], [0.407, 5.332, 18.538], [5.668, 2.613, 21.663], [2.116, 7.979, 23.904], [4.889, 2.791, 12.676], [9.219, 6.812, 18.428], [0.39, 1.052, 21.468], [9.122, 7.073, 22.097], [9.113, 9.643, 22.778], [2.13, 7.68, 20.099], [2.651, 6.165, 16.299], [0.348, 0.538, 12.676], [5.809, 8.668, 16.752], [4.796, 9.818, 15.131], [5.765, 2.315, 15.169], [7.213, 4.199, 16.814], [4.186, 4.825, 12.887], [0.938, 9.621, 17.361], [7.67, 2.979, 14.179], [6.327, 7.314, 18.2], [9.377, 10.329, 16.368], [3.691, 8.725, 13.365], [9.052, 9.751, 18.88], [2.526, 9.588, 16.396], [8.945, 2.052, 15.593], [2.598, 7.975, 15.212], [1.083, 4.612, 16.795], [3.582, 4.666, 14.956], [2.039, 0.067, 14.789], [3.75, 8.976, 20.183], [1.978, 2.565, 17.586], [6.208, 4.924, 14.274]]}, "structure_after_r2SCAN": {"cell_angstrom": [10.5, 10.5, 30.0], "elements": "Si O Si O O O O Si Si Si O Si Si O O O O O Si O O O Si Si O O Si O O Si Si O Si O O O O O Si O O Si O O O O O Si Si O O O O Si Si O O O O O O Si Si O O O O Si O Si O O O Hf Hf O Hf Hf O Hf Hf O O O O O O O O O Hf Hf Hf O O O O O O O Hf Hf Hf Hf O O O O Hf O O O Hf O O Hf O O O O O Hf O O O O O Hf O O O O Hf O Hf Hf Hf Hf O O O O O Hf Yb O Ta O O O Yb O Yb O Yb Yb O Ta O O O O O O Yb O", "tags": "1111100100001101100111010101011000010011100001010010110000011100101110112221112112112111112221111212111212121111121222121121221211121111121112211111111111111111111111", "positions_angstrom": [[6.436, 6.74, 9.998], [1.806, 8.953, 12.698], [1.186, 3.661, 10.887], [5.004, 7.082, 13.12], [7.356, 0.374, 10.328], [4.228, 0.771, 6.323], [3.615, 0.023, 8.678], [10.067, 5.963, 10.351], [8.544, 1.323, 6.439], [1.654, 8.799, 6.943], [7.317, 7.693, 6.42], [6.32, 3.353, 6.475], [8.304, 7.94, 11.883], [6.982, 3.079, 10.384], [10.498, 6.438, 8.864], [7.152, 7.982, 10.722], [8.871, 4.912, 10.052], [3.289, 8.769, 6.774], [4.272, 9.977, 7.293], [5.876, 9.94, 12.474], [0.01, 2.572, 11.114], [10.361, 9.543, 14.683], [1.027, 1.058, 6.154], [5.652, 3.008, 9.459], [3.034, 5.487, 8.34], [4.524, 2.05, 10.167], [7.544, 6.204, 7.063], [9.603, 7.216, 11.269], [8.376, 9.32, 8.303], [6.39, 6.755, 13.928], [7.741, 4.338, 11.054], [3.107, 3.1, 7.449], [0.102, 6.146, 7.284], [7.594, 2.522, 5.89], [7.888, 10.376, 6.023], [8.377, 4.086, 12.467], [9.104, 5.886, 6.756], [1.35, 9.315, 8.485], [3.792, 2.101, 11.624], [9.877, 0.165, 10.119], [0.674, 5.153, 11.233], [2.081, 4.222, 7.984], [1.308, 1.248, 7.76], [0.946, 4.78, 6.977], [2.177, 1.953, 5.376], [2.505, 3.123, 11.724], [8.712, 1.345, 8.083], [7.29, 10.534, 11.934], [7.343, 9.203, 7.023], [6.665, 4.953, 6.482], [3.725, 0.74, 12.51], [1.139, 9.95, 5.896], [7.324, 1.329, 12.986], [3.968, 5.686, 9.634], [8.544, 0.18, 9.207], [5.803, 9.532, 7.415], [6.145, 2.661, 7.954], [0.892, 7.412, 6.635], [7.179, 6.339, 8.642], [6.568, 5.537, 11.146], [1.462, 3.609, 9.314], [0.345, 0.988, 11.109], [2.012, 0.276, 8.871], [4.918, 3.121, 5.638], [3.339, 5.609, 11.087], [10.025, 1.533, 5.794], [1.815, 0.787, 10.386], [0.998, 9.974, 13.638], [5.017, 4.469, 9.399], [3.613, 2.255, 6.149], [4.896, 7.04, 9.607], [8.506, 9.499, 12.253], [2.396, 9.993, 22.423], [9.402, 8.322, 23.553], [0.663, 5.885, 21.945], [9.364, 4.618, 18.439], [9.404, 2.975, 21.38], [8.994, 2.946, 17.305], [9.412, 4.895, 22.45], [5.361, 4.261, 15.928], [5.914, 8.281, 19.775], [7.653, 7.076, 23.681], [7.531, 9.823, 16.061], [5.967, 10.068, 18.436], [5.9, 1.929, 23.127], [4.327, 3.368, 17.427], [6.235, 4.812, 19.008], [2.232, 4.422, 18.872], [7.762, 7.177, 13.204], [4.064, 1.443, 21.145], [4.143, 0.594, 22.96], [7.644, 0.593, 22.972], [5.9, 8.33, 23.546], [2.368, 1.758, 19.275], [4.166, 3.985, 20.775], [0.802, 9.262, 19.958], [7.738, 6.689, 20.043], [4.155, 9.516, 24.263], [4.588, 5.867, 17.045], [9.403, 1.925, 23.143], [9.406, 8.237, 19.754], [4.273, 0.765, 19.094], [0.491, 0.711, 19.135], [4.163, 5.888, 21.943], [4.149, 6.662, 19.959], [2.402, 1.929, 23.125], [7.681, 3.938, 21.025], [2.391, 7.423, 21.746], [7.694, 5.831, 18.152], [10.803, 1.877, 17.414], [7.608, 9.256, 20.218], [7.76, 1.511, 17.476], [2.368, 2.918, 21.272], [5.913, 4.902, 22.44], [9.341, 2.049, 19.455], [0.642, 0.591, 22.97], [5.893, 7.422, 21.741], [4.152, 7.074, 23.684], [5.866, 1.914, 19.498], [0.648, 9.511, 24.272], [2.042, 7.128, 17.96], [7.61, 0.681, 19.256], [7.642, 9.514, 24.272], [3.539, 0.92, 17.156], [2.412, 4.899, 22.442], [0.653, 7.071, 23.69], [7.641, 1.439, 21.193], [7.668, 5.886, 21.943], [0.64, 3.93, 20.972], [4.11, 8.798, 17.224], [6.236, 7.478, 15.365], [5.902, 9.994, 22.411], [5.392, 1.087, 13.745], [0.678, 6.639, 20.078], [4.292, 4.913, 18.781], [0.632, 5.656, 18.252], [5.957, 2.961, 21.328], [2.399, 8.325, 23.552], [4.894, 2.873, 12.6], [9.473, 7.131, 18.1], [0.658, 1.392, 21.134], [9.406, 7.418, 21.745], [9.396, 9.989, 22.426], [2.388, 8.031, 19.744], [2.816, 6.354, 15.995], [0.362, 0.608, 12.65], [5.981, 8.973, 16.525], [4.874, 10.045, 15.033], [5.912, 2.513, 15.04], [7.48, 4.422, 16.548], [4.401, 4.973, 12.748], [1.273, 9.974, 17.377], [7.849, 3.159, 14.179], [6.556, 7.621, 17.956], [9.506, 10.606, 16.211], [3.793, 8.932, 13.189], [9.317, 10.065, 18.568], [2.773, 9.854, 16.26], [9.242, 2.266, 15.431], [2.826, 8.224, 15.064], [1.247, 4.86, 16.526], [3.741, 4.759, 14.786], [2.135, 0.242, 14.651], [3.993, 9.35, 19.909], [2.23, 2.896, 17.285], [6.327, 5.123, 14.155]]}, "run_times": ["melt and quench of 2 cells with the learned potential PET-MAD, 64 runs (166 atoms): 2,061 to 5,567 s each on 4 vCPUs (AMD EPYC, Intel Xeon).", "r²SCAN relaxation in VASP, 128 runs (166 atoms): 935 to 7,889 s each on 16 vCPUs (AMD EPYC, Intel Xeon).", "HSE06 single point in VASP, 4 runs (166 atoms): 1,552 to 1,945 s each on 16 vCPUs (AMD EPYC)."]}